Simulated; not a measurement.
{"formula": "MnPO4", "space_group": "Pnma", "property": "effective masses", "method": {"name": "r²SCAN+U without spin–orbit coupling or phonons, as the bare bands' conductivity masses, averaged over each edge's carriers at 300 K", "program": "The DFT code and BoltzTraP2 26.3.1"}, "notes": ["A carrier's mass is the harmonic mean over directions.", "The distance to the next band is the least at one k-point, among the states within 0.1 eV of the edge.", "A density-of-states mass is that of one band with both spins which would hold as many carriers.", "The moments are held in their order, which a real crystal may have lost at 300 K. Another order, even of nearly the same energy, can halve or double a heavy mass.", "These masses can depend strongly on the U, and with the same U two codes differed by a quarter in one of our tests. Real carriers in such a crystal may hop as small polarons, which are left out.", "Coordinates of k are in the reciprocal axes of the conventional cell.", "The remaining notes are on the crystal's structure and ground state.", "A crystal with this formula and space group has been made, but this one began from another, predicted structure, and needn't have the same arrangement of atoms.", "In our tests on oxides, the gap in r²SCAN with a U missed measured ones by 0.5 eV on average, and was about as often too wide as too narrow.", "r²SCAN+U can choose the wrong magnetic order, or give one to a crystal that really has none."], "caution": "Some of these results are doubtful; see the notes after them.", "structure": {"cell": {"a": 8.521, "b": 6.548, "c": 4.743}, "sites": [["Mn", "4a", 0, 0, 0], ["P", "4c", 0.1788, 0.25, 0.4611], ["O", "4c", 0.1244, 0.25, 0.767], ["O", "4c", 0.3635, 0.25, 0.4306], ["O", "8d", 0.1244, 0.0552, 0.3129]], "relaxed_in": "r²SCAN+U (U = 1.7 eV on Mn)", "starting_structure": "a calculated one from the Materials Project"}, "values": {"electron_mass_mₑ": 2.3, "electron_masses_by_direction_mₑ": {"along b": 1.9, "along c": 2.4, "along a": 2.7}, "electron_density_of_states_mass_mₑ": 2.1, "effective_density_of_conduction_states_at_300_K_per_cm3": 7.9e+19, "conduction_bottom_at": "near k = (0, 0, 0.33)", "distance_to_the_next_conduction_band_of_its_spin_eV": 0.03, "distance_to_the_conduction_bottom_of_the_other_spin_eV": 2.04, "hole_mass_mₑ": 3.5, "hole_masses_by_direction_mₑ": {"along b": 2.8, "along c": 2.9, "along a": 6.5}, "hole_density_of_states_mass_mₑ": 3.8, "effective_density_of_valence_states_at_300_K_per_cm3": 1.9e+20, "valence_top_at": "near k = (0, 0, 0.33)", "distance_to_the_next_valence_band_of_its_spin_eV": 0.0, "distance_to_the_valence_top_of_the_other_spin_eV": 0.86}, "ground_state": {"method": "r²SCAN+U", "program": "dft", "energy_above_hull_meV_per_atom": 5, "magnetic_order": "ferromagnetic"}, "notes_on_the_results": {"notes": ["The gap of these bands, 1.03 eV, is well under HSE06's, 2.55, but HSE06 can overstate the gaps of such compounds, so either may be the nearer.", "The remaining notes are on the crystal's structure and ground state.", "The crystal lies 5 meV per atom above another structure of this formula, one built by analogy with a form of MnAsO₄, in space group P2_1/c."], "on_the_method": {"known_error": "We have no test on magnets or on bands as narrow as its holes', whose masses depend strongly on the functional and the U, and whose real carriers often hop as small polarons."}}, "run_times": {"this_property": ["r²SCAN+U single point with band energies, 7 runs (24 atoms, 160 k-points, spin-polarised): from 18 s (bands at 2 k-points) to 57 s (bands at 320 k-points) on 16 vCPUs, summing to 4.1 min.", "BoltzTraP2, band interpolation and Boltzmann transport (24 atoms, 8 bands, 537 irreducible k-points): 16 s on 4 vCPUs (AMD EPYC).", "Together these used 67 vCPU-minutes."]}}